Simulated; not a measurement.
{"formula": "BaMgInSn2", "space_group": "I-4m2", "property": "optical response and colour of a metal", "method": {"name": "r²SCAN", "program": "dft", "known_error": "In our tests on 21 metals, its reflectance near 633 nm missed the measured one by 4 percentage points in the median, but by 19 to 28 in copper, TiN and AuAl₂, and in an earlier test by 38 in VN."}, "notes": ["The spectrum is that of independent particles, without local fields or spin–orbit coupling. The free electrons' damping isn't calculated, but taken as 0.1 eV. The transitions between bands are smeared by 0.1 eV, and their lifetimes, which would smooth peaks and dips, are left out.", "A reflectance is a flat surface's at normal incidence, and the colour is that of its mirror reflection in daylight. They and ε are means over polarisations. The film is free-standing and has that mean ε, and the sunlight is AM1.5G. The sphere is far smaller than the wavelength, and a value for a range is a mean over photon energy.", "The lowest plasmon is taken as the first energy at which ε₁ rises through zero with an ε₂ under 2, or under 5 if that zero is sharp. The strongest peak of energy loss can lie far higher. Over 8 eV ε₁ often grazes zero, so the plasmon can be many eV wide, and another zero could have counted. Its energy hasn't been tested against measurement.", "The remaining notes are on the crystal's structure and ground state.", "r²SCAN puts grey tin, the reference for Sn, about 0.1 eV per atom too far below white tin, the metal (against the real difference in Mehl et al., arXiv:2010.07168). So a metal's formation energy can be about 0.1 eV too high for each Sn atom, as our fit to measured intermetallics also finds, with a wide scatter. That changes its energy above the hull only where elemental Sn is a competing phase."], "values": {"unscreened_plasma_energy_of_free_electrons_eV": 3.96, "least_unscreened_plasma_energy_over_polarisations_eV": 2.97, "polarisation_of_plasmon_and_onset": "along c", "lowest_plasmon_eV": 10.95, "interband_onset_eV": null, "reflectance_percent": {"450 nm": 57, "550 nm": 56, "633 nm": 54, "650 nm": 53}, "permittivity_at_633_nm": {"ε1": 6.3, "ε2": 25}, "interband_ε2": {"0.5 eV": 30, "0.75 eV": 19, "1 eV": 18, "1.25 eV": 18, "1.5 eV": 17, "2 eV": 25, "3 eV": 16, "5 eV": 4.5}, "colour_CIELAB": {"L*": 80, "a*": -2, "b*": -1, "C*": 2}, "sunlight_absorbed_by_an_opaque_piece_percent": 46, "daylight_through_a_10_nm_film_percent": 19, "width_of_hyperbolic_range_eV": 0.0, "absorption_of_a_small_sphere_in_water_um2_per_um3": {"400 to 700 nm": 12, "700 to 1350 nm": 5.3}, "mean_interband_ε2_from_800_to_2500_nm": 19}, "structure": {"cell": {"a": 4.786, "c": 13.26}, "sites": [["Ba", "2a", 0, 0, 0], ["Mg", "2c", 0, 0.5, 0.25], ["In", "2d", 0, 0.5, 0.75], ["Sn", "4e", 0, 0, 0.384]], "relaxed_in": "r²SCAN", "starting_structure": "a calculated one from the Alexandria database"}, "ground_state": {"method": "r²SCAN", "program": "dft", "energy_above_hull_meV_per_atom": 21, "magnetic_order": "none"}, "notes_on_the_results": {"notes": ["The free electrons' plasma energy is 3.96 eV (3.0 across c and 5.4 along c). The plasmon is given for light polarised along c, where the crystal conducts best. That polarisation's ε₁ first rises through zero at 1.21 eV, but with an ε₂ of 25 that is too damped to count as a plasmon. The lowest zero that is sharp, or has little loss, is the plasmon at 10.95 eV.", "Up to 8 eV, the mean ε₂ of the transitions between bands has a local peak of 25 at 2.0 eV. For light polarised along c, the ε₂ of the transitions between bands is already over 1 at 0.3 eV, the lowest energy that is looked at, so no onset is given. A clear window, in which it stays under 1 just above the plasmon, is looked for only where the plasmon lies under 5 eV.", "At 633 nm, by axis, ε is 13 + 20i across c and −6.3 + 34i along c. Depending on the polarisation, it reflects 49% across c and 65% along c, a contrast of 16 points.", "The absorption of a small sphere of it in water has no strong, clear peak between 0.5 and 5 eV, but rises to 86 μm² per μm³ by 5 eV. The sphere's plasmon needs ε₁ near −3.5 and a small ε₂.", "From 1.84 eV to 2.85 eV, ε₁ is negative for one polarisation and positive for another, and that is the widest of several such stretches. But to count as hyperbolic it has to be larger in size than ε₂ in both, and no such range is 0.05 eV wide. Within that stretch it comes nearest at 2.17 eV, where ε is 8.3 + 22i across c and −11 + 28i along c."]}, "run_times": {"this_property": ["r²SCAN single point with independent-particle optics (5 atoms, 400 k-points, 200-point k-mesh for the optics, 78 bands, k·p interpolation between the k-points): 36 s on 4 vCPUs (AMD EPYC)."]}}